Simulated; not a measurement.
{"formula": "Ho3ReO7", "space_group": "C222_1", "property": "altermagnetism and spin splitting", "method": {"name": "r²SCAN", "program": "our DFT code", "known_error": "Its classing of a given order agreed with a second analysis for all 137 antiferromagnets in our tests, and r²SCAN overstated the largest splitting by 40% in the one metal that we set against photoemission (Yang et al., arXiv:2405.12575)."}, "notes": ["A mean splitting is over a k-mesh with points where symmetry allows no splitting, which in our tests made it typically 5% too low, and can hide most of a small one.", "The class leaves out the moments of the 4f electrons that are held in the core, and so holds only while those have no order of their own.", "The remaining notes are on the crystal's structure and ground state.", "Ho is calculated as trivalent, with its 4f electrons held in the core, so their moment and levels are left out. Its PAW file is pslibrary's, regenerated with an added f projector that was set by agreement with VASP.", "r²SCAN can choose the wrong magnetic order, or give one to a crystal that really has none."], "caution": "The crystal's structure or ground state is in some doubt; see the notes after the results.", "structure": {"cell": {"a": 7.448, "b": 10.408, "c": 7.343}, "sites": [["Ho", "4a", 0.04, 0, 0], ["Ho", "8c", 0.2315, 0.2679, 0.7575], ["Re", "4a", 0.5023, 0, 0], ["O", "4b", 0, 0.1303, 0.25], ["O", "4b", 0, 0.5754, 0.25], ["O", "4b", 0, 0.8634, 0.25], ["O", "8c", 0.1749, 0.3698, 0.0392], ["O", "8c", 0.2041, 0.3777, 0.4761]], "relaxed_in": "r²SCAN", "starting_structure": "a calculated one from the Materials Project"}, "values": {"is_altermagnet_without_4f_moments": true, "largest_spin_moment_within_a_sphere_without_4f_moments_μB": 0.83, "wave_type": "d", "mean_splitting_in_the_top_1_eV_of_filled_states_eV": 0.013, "mean_splitting_in_the_bottom_1_eV_of_empty_states_eV": 0.004, "largest_splitting_in_those_filled_states_eV": 0.094, "is_clearly_below_other_sorts_of_order": true, "best_other_order_less_best_altermagnet_meV_per_magnetic_atom": 1.9}, "ground_state": {"method": "r²SCAN", "program": "our DFT code", "energy_above_hull_meV_per_atom": 27, "magnetic_order_without_4f_moments": "antiferromagnetic"}, "notes_on_the_results": {"notes": ["In the calculated order, spins are opposed in all of the Re–Re pairs at 3.67 Å. The real crystal's pattern can be another.", "It is an altermagnet, of d-wave type. No translation or inversion takes one spin's atoms to the other's, but a twofold rotation does. So the two spins' bands are split, with a sign that changes across two surfaces through Γ. Of the orders that were searched, the best that isn't an altermagnet lies 1.9 meV per Re higher. That compares the best order of each sort on the structure and k-points of the search's rougher runs, and so leaves out what each gains by relaxing. An order that alternates from cell to cell is no altermagnet. For each of the 5 distinct ways to double the cell, the one that is most like this order was also run, with no atom moved from this order's own relaxed structure. The lowest of those, which alternates across the (110) planes, lies 1.9 meV per Re higher. The energy that is given for the best other order counts the lowest of the doubled cells too.", "The splittings leave out spin–orbit coupling, and are between each band and the same band of the other spin at its k-point. The largest splitting found in the top 1 eV of the filled states is 0.094 eV, between −0.18 and −0.09 eV from the valence top, at a point near k = (0, 0.57, 0.25). Bands are paired in order of energy, which understates a splitting where they cross. Here k is in the reciprocal axes of the conventional cell. Spin–orbit coupling can quench or turn the moments of Re, so the real order is unsure.", "The remaining notes are on the crystal's structure and ground state.", "Without a U, the gap in r²SCAN of a compound with moments on an open d shell can be several times too narrow.", "The ground state leaves out spin–orbit coupling, which is strong on Re, and can change or remove the moments, and with them the order and any gap."]}, "run_times": {"this_property": ["Our DFT code, r²SCAN single point, 6 runs (spin-polarised): from 16 s (22 atoms, 64 k-points) to 52 s (44 atoms, 32 k-points) on 16 vCPUs (AMD EPYC), summing to 4.2 min."]}}